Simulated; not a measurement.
{"formula": "VWC", "space_group": "P3m1", "property": "optical response and colour of a metal", "method": {"name": "r²SCAN", "program": "dft", "known_error": "In our tests on 21 metals, its reflectance near 633 nm missed the measured one by 4 percentage points in the median, but by 19 to 28 in copper, TiN and AuAl₂, and in an earlier test by 38 in VN."}, "notes": ["The spectrum is that of independent particles, without local fields or spin–orbit coupling. The free electrons' damping isn't calculated, but taken as 0.1 eV. The transitions between bands are smeared by 0.1 eV, and their lifetimes, which would smooth peaks and dips, are left out.", "A reflectance is a flat surface's at normal incidence, and the colour is that of its mirror reflection in daylight. They and ε are means over polarisations. The film is free-standing and has that mean ε, and the sunlight is AM1.5G. The sphere is far smaller than the wavelength, and a value for a range is a mean over photon energy. The dip is the lowest clear local minimum from 390 to 750 nm, and its place is only rough.", "The lowest plasmon is taken as the first energy at which ε₁ rises through zero with an ε₂ under 2, or under 5 if that zero is sharp. The strongest peak of energy loss can lie far higher. Over 8 eV ε₁ often grazes zero, so the plasmon can be many eV wide, and another zero could have counted. Its energy hasn't been tested against measurement."], "structure": {"cell": {"a": 2.968, "c": 4.566}, "sites": [["V", "1a", 0, 0, 0], ["W", "1b", "1/3", "2/3", 0.4934], ["C", "1c", "2/3", "1/3", 0.7646]], "relaxed_in": "r²SCAN", "starting_structure": "a calculated one from the Alexandria database"}, "values": {"unscreened_plasma_energy_of_free_electrons_eV": 5.5, "least_unscreened_plasma_energy_over_polarisations_eV": 5.21, "polarisation_of_plasmon_and_onset": "along c", "lowest_plasmon_eV": 23.61, "interband_onset_eV": null, "reflectance_percent": {"450 nm": 53, "550 nm": 49, "633 nm": 55, "650 nm": 55}, "permittivity_at_633_nm": {"ε1": 0.98, "ε2": 23}, "dip_in_reflectance": {"wavelength_nm": 530, "reflectance_percent": 48}, "interband_ε2": {"0.5 eV": 29, "0.75 eV": 24, "1 eV": 32, "1.25 eV": 39, "1.5 eV": 26, "2 eV": 21, "3 eV": 20, "5 eV": 12}, "colour_CIELAB": {"L*": 76, "a*": 4, "b*": -2, "C*": 4}, "sunlight_absorbed_by_an_opaque_piece_percent": 42, "daylight_through_a_10_nm_film_percent": 23, "width_of_hyperbolic_range_eV": 0.0, "absorption_of_a_small_sphere_in_water_um2_per_um3": {"400 to 700 nm": 11, "700 to 1350 nm": 4.6}, "mean_interband_ε2_from_800_to_2500_nm": 30}, "ground_state": {"method": "r²SCAN", "program": "dft", "energy_above_hull_meV_per_atom": 91, "magnetic_order": "none"}, "notes_on_the_results": {"notes": ["The free electrons' plasma energy is 5.50 eV (5.2 across c and 6.0 along c). The plasmon is given for light polarised along c, where the crystal conducts best. That polarisation's ε₁ first rises through zero at 1.73 eV, but with an ε₂ of 18 that is too damped to count as a plasmon. The lowest zero that is sharp, or has little loss, is the plasmon at 23.61 eV.", "Up to 8 eV, the mean ε₂ of the transitions between bands has local peaks of 40 at 1.2 eV, 22 at 2.6 eV, 16 at 4.6 eV and 10 at 6.8 eV. For light polarised along c, the ε₂ of the transitions between bands is already over 1 at 0.3 eV, the lowest energy that is looked at, so no onset is given. A clear window, in which it stays under 1 just above the plasmon, is looked for only where the plasmon lies under 5 eV.", "At 633 nm, depending on the polarisation, it reflects 56% across c and 53% along c, a contrast of 4 points by the unrounded values.", "The absorption of a small sphere of it in water has no strong, clear peak between 0.5 and 5 eV, but rises to 44 μm² per μm³ by 5 eV. The sphere's plasmon needs ε₁ near −3.5 and a small ε₂.", "From 3.20 eV to 3.69 eV, ε₁ is negative for one polarisation and positive for another, and that is the widest of several such stretches. But to count as hyperbolic it has to be larger in size than ε₂ in both, and no such range is 0.05 eV wide. Within that stretch it comes nearest at 3.54 eV, where ε is −1.7 + 19i across c and 1.5 + 17i along c."]}, "run_times": {"this_property": ["r²SCAN single point with independent-particle optics (3 atoms, 2,250 k-points, 41 bands, k·p interpolation between the k-points): 33 s on 4 vCPUs (AMD EPYC)."]}}